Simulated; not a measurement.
{"what": "The passage of one Ni atom through graphene with a 21.8° tilt boundary of pentagons and heptagons.", "series": ["Metals through graphene with a 21.8° tilt boundary of pentagons and heptagons (the metal changes)", "Ni through openings in graphene (the opening changes)"], "method": "Plane-wave PAW DFT in our DFT code, with a smooth cutoff about 480 eV, Gaussian smearing of 0.05 eV, a dipole correction and a search for lower electronic states at each minimum and top. Structures, and every value that names no other method, are from r²SCAN+rVV10 on a shifted 2×2 k-mesh, at its own lattice constant. The values of HSE06+rVV10, rev-vdW-DF2, RPBE are single points at those structures, and not their own minima or saddles. HSE06's rVV10 has our DFT code's own fitted damping. RPBE has no dispersion. Each value under energies includes the change that r²SCAN+rVV10 gave on a shifted 4×4 k-mesh. The periodic cell is neutral, with one guest, and the sheet free-standing, with no substrate, metal film or field. Energies are static, with no zero-point or thermal terms, and with collinear spin and no spin–orbit coupling.", "search": "The learned potential PET-MAD-S 1.6 proposed the structures: it dropped the atom on up to ten spots of each face (or of one, where they're alike) and put it at 16 random places in the sheet, all within 2.3 Å of the defect's middle, and relaxed 9 ways through, of which 1 had its minima relaxed in DFT. The minima and tops given here were then relaxed in r²SCAN+rVV10, with every atom free and the cell fixed, the tops by a climbing elastic band. The atom was also dropped into the widest channel in r²SCAN+rVV10 itself. The path is the lowest over all those hops, which may be joined through copies by symmetry. Hops that looked far lower than the highest weren't climbed. No path was tried on which the atom stays behind in place of one of the sheet's, so a lower route may exist. The landings and the path were chosen on the coarser k-mesh. In choosing the deepest minimum, one more within 0.15 eV of the lowest was also compared on the finer one.", "lab_check": "The barriers are unchecked, as we found no measured one for a metal's passage through a known opening. Against related measurements, mostly on supported sheets or bulk crystals, r²SCAN+rVV10 missed two of our marks. Taking a top under the free atom's energy plus 0.3 eV as passable, it gave 4 of 5 reported outcomes (3 of them inferred with DFT's help), but not the only one that was blocked, Au at bilayer silica. For K on graphene it gave a binding 46% (0.46 eV) stronger, and a height just over 7% lower, than those on graphite, against marks of 25% and 7%. It met our marks on 6 bond lengths in graphene's holes (1.2% off on average; 4 are EXAFS fits of N-doped carbon powders) and on adatoms' sites and magnetism (5 of 6 right, but not Co's site).", "known_errors": "The search can miss a lower path or minimum. A second one, with other random starts and twice the effort, moved 5 of 58 random cases' barriers by over 0.1 eV: one down by 0.4 eV (53%), and four up by 8 to 14%. Another learned potential led DFT to a barrier over 0.1 eV lower in 2 of 27 (by 4 to 5%), and to such a deeper minimum in 1 of 28 (by 7% of its binding). Cells about twice as large moved 10 barriers by 0.05 eV on average (1.5% of their mean, but 45% of the smallest), and their binding energies by up to 7%, though the cases that depend most on the k-mesh weren't among them. In 4 cases VASP, on the same structures, differed by up to 0.02 eV in the barrier (at most 8%) and up to 0.13 eV in the binding energy (29% of that one).", "definitions": "A minimum counts if the guest has pulled none of the sheet's atoms from its place and lies within 3.1 Å of the defect's axis, or else only where no other was found. A landing is the lowest such one that an atom dropped from that side relaxed into, which can lie within the sheet, or at which the proposed paths stopped at over 0.5 Å from the middle on that side, if the way from there has the same top. A barrier is the path's top over that landing, so it leaves out the energy to get away again afterwards. The binding energy is the free atom's and the empty sheet's, less that of the deepest minimum that counts, which needn't lie on the path. A height is over the sheet's middle plane, as that lies about the atom. The solid metal is fcc Ni.", "empty_sheet": {"cell": "C96", "unstrained_lattice_constant_A": 2.455, "faces_are_alike": true, "widest_straight_channel_radius_to_the_nuclei_A": 1.54, "buckling_A": 0.11, "cell_moment_muB": {"r²SCAN+rVV10": 0.0, "HSE06+rVV10": 0.0, "rev-vdW-DF2": 0.0, "RPBE": 0.0}, "work_function_of_the_upper_face_eV": 4.41, "about": "The cell holds two opposed boundaries, 9.7 Å apart, and its sides were relaxed before the guest came."}, "free_atom_moment_muB": {"r²SCAN+rVV10": 2.0, "HSE06+rVV10": 2.0, "rev-vdW-DF2": 2.0, "RPBE": 2.0}, "energies": {"barrier_from_above_eV": {"r²SCAN+rVV10": 3.79, "HSE06+rVV10": 4.24, "rev-vdW-DF2": 3.77, "RPBE": 3.64}, "binding_energy_eV": {"r²SCAN+rVV10": 1.48, "HSE06+rVV10": 0.82, "rev-vdW-DF2": 1.73, "RPBE": 0.99}, "top_over_the_free_atom_eV": {"r²SCAN+rVV10": 2.31, "HSE06+rVV10": 3.42, "rev-vdW-DF2": 2.03, "RPBE": 2.65}, "deepest_minimum_over_the_solid_metal_eV": {"r²SCAN+rVV10": 3.37}, "top_over_the_solid_metal_eV": {"r²SCAN+rVV10": 7.16}, "deepest_minimum_over_an_adatom_on_the_perfect_sheet_eV": {"r²SCAN+rVV10": -0.29, "HSE06+rVV10": -0.25, "rev-vdW-DF2": -0.22, "RPBE": -0.23}, "top_over_an_adatom_on_the_perfect_sheet_eV": {"r²SCAN+rVV10": 3.5, "HSE06+rVV10": 3.99, "rev-vdW-DF2": 3.54, "RPBE": 3.4}}, "agreement": {"barrier_from_above": "The 4 functionals span 0.60 eV (16% of r²SCAN+rVV10's value), and agree on the sign.", "binding_energy": "The 4 functionals span 0.91 eV (61% of r²SCAN+rVV10's value), and agree on the sign.", "top_over_the_free_atom": "The 4 functionals span 1.39 eV (60% of r²SCAN+rVV10's value), and agree on the sign."}, "rates": {"about": "log₁₀ of the passages a second of an atom at the upper landing, by Arrhenius's law with an assumed, and not calculated, attempt frequency of 10¹³ per second. It leaves out getting away on the far side, and the atom's leaving by easier ways.", "at_100_C": {"r²SCAN+rVV10": -38.2, "HSE06+rVV10": -44.3, "rev-vdW-DF2": -37.9, "RPBE": -36.2, "spread_in_decades": 8.1}, "at_400_C": {"r²SCAN+rVV10": -15.4, "HSE06+rVV10": -18.7, "rev-vdW-DF2": -15.2, "RPBE": -14.3, "spread_in_decades": 4.5}}, "landing_from_above": {"height_A": 1.32, "nearest_neighbours_A": {"C": [2.04, 2.11, 2.11, 2.16, 2.16, 2.22, 2.22]}, "guest_hirshfeld_moment_muB": 0.0, "guest_bader_charge_e": 0.55, "largest_move_of_a_sheet_atom_A": 0.31, "cell_moment_muB": {"r²SCAN+rVV10": 0.0, "HSE06+rVV10": 0.0, "rev-vdW-DF2": 0.0, "RPBE": 0.0}, "work_function_of_the_upper_face_eV": 4.17}, "top_of_the_path": {"height_A": -0.13, "nearest_neighbours_A": {"C": [1.65, 1.69, 1.93, 2.0, 2.01, 2.12, 2.2]}, "guest_hirshfeld_moment_muB": 0.0, "guest_bader_charge_e": 0.59, "sheet_bonds_opened": ["C–C from 1.49 to 2.56 Å"], "largest_move_of_a_sheet_atom_A": 1.47, "cell_moment_muB": {"r²SCAN+rVV10": 0.0, "HSE06+rVV10": 0.0, "rev-vdW-DF2": 0.0, "RPBE": 0.0}, "work_function_of_the_upper_face_eV": 4.45, "energy_of_bending_the_sheet_alone_eV": 5.77}, "path": {"about": "From above to below, in r²SCAN+rVV10, without the finer mesh. Energies count from the landing from above, and the images' include the smearing's entropy.", "steps": [{"minimum_eV": 0.0, "height_A": 1.32, "nearest_neighbours_A": {"C": [2.04, 2.11, 2.11, 2.16, 2.16, 2.22, 2.22]}}, {"hop": "climbed", "top_eV": 3.81, "images_height_A": [1.32, 1.29, 1.15, -0.13, -1.55, -1.36, -1.32], "images_eV": [0.0, 0.07, 0.8, 3.81, 0.34, 0.02, 0.0], "images_cell_moment_muB": [0, 0, 0, 0, 0, 0, 0]}, {"minimum_eV": 0.0, "height_A": -1.32, "nearest_neighbours_A": {"C": [2.04, 2.11, 2.11, 2.16, 2.16, 2.22, 2.22]}}], "crosses_this_far_from_the_axis_A": 0.4}, "structures": {"about": "Cartesian positions in Å, from r²SCAN+rVV10, of the guest and of 24 of the sheet's atoms about its way.", "cell": [[13.051, 0.0, 0.0], [0.0, 19.346, 0.0], [0.0, 0.0, 14.0]], "empty": ["C -2.78 1.10 0.05", "C -1.43 0.72 0.05", "C 0.95 1.38 0.04", "C -0.44 1.71 0.04", "C 1.84 2.52 0.03", "C 1.38 3.87 0.01", "C -0.92 3.08 0.02", "C 3.74 -1.10 0.05", "C 3.26 2.38 0.04", "C 3.26 -2.38 0.04", "C -2.31 -3.41 0.02", "C 2.89 0.00 0.06", "C 1.50 0.00 0.05", "C 3.74 1.10 0.05", "C 1.84 -2.52 0.03", "C -0.44 -1.71 0.04", "C 0.95 -1.38 0.04", "C -0.92 -3.08 0.02", "C 0.00 -4.16 0.01", "C 1.38 -3.87 0.01", "C -1.43 -0.72 0.05", "C -3.64 0.00 0.06", "C -2.78 -1.10 0.05", "C -3.27 -2.38 0.04"], "landing_from_above": ["Ni -0.03 0.00 1.14", "C -2.80 1.11 -0.21", "C -1.44 0.73 -0.26", "C 0.95 1.40 -0.18", "C -0.45 1.73 -0.20", "C 1.85 2.54 -0.10", "C 1.39 3.87 -0.04", "C -0.92 3.10 -0.10", "C 3.75 -1.11 -0.12", "C 3.26 2.38 -0.09", "C 3.26 -2.38 -0.09", "C -2.32 -3.42 -0.08", "C 2.91 0.00 -0.14", "C 1.51 0.00 -0.19", "C 3.75 1.11 -0.11", "C 1.85 -2.54 -0.10", "C -0.45 -1.73 -0.20", "C 0.95 -1.40 -0.18", "C -0.92 -3.10 -0.11", "C 0.00 -4.17 -0.05", "C 1.39 -3.87 -0.05", "C -1.44 -0.72 -0.26", "C -3.64 0.00 -0.20", "C -2.80 -1.11 -0.21", "C -3.27 -2.38 -0.13"], "top_of_the_path": ["Ni 0.31 -0.23 -0.97", "C -2.77 1.10 -0.61", "C -1.44 0.75 -0.86", "C 1.08 1.74 -1.02", "C -0.41 1.84 -0.84", "C 1.95 2.76 -0.64", "C 1.44 4.01 -0.27", "C -0.89 3.15 -0.46", "C 3.72 -1.08 -0.86", "C 3.35 2.50 -0.59", "C 3.23 -2.39 -0.69", "C -2.41 -3.50 -0.18", "C 3.02 0.16 -1.12", "C 1.74 0.51 -1.32", "C 3.87 1.22 -0.81", "C 1.82 -2.73 -0.75", "C -0.58 -2.02 -0.78", "C 0.80 -1.85 -0.99", "C -1.03 -3.28 -0.39", "C -0.05 -4.29 -0.23", "C 1.35 -4.02 -0.37", "C -1.52 -0.86 -0.84", "C -3.64 -0.01 -0.50", "C -2.83 -1.16 -0.57", "C -3.32 -2.42 -0.29"]}, "run_times": ["relaxation with r²SCAN+rVV10 in our DFT code (2 atoms): 4 s on 8 vCPUs (AMD EPYC).", "starting structures, relaxed by the learned potential PET-MAD-S 1.6 (96 atoms): 95 s on 4 vCPUs (AMD EPYC).", "relaxation with r²SCAN+rVV10 in our DFT code (96 atoms): 37 s on 16 vCPUs (AMD EPYC).", "r²SCAN+rVV10 relaxations in our DFT code, with searches for lower electronic states, 7 runs (96 to 97 atoms): 43 to 636 s each on 16 vCPUs (AMD EPYC, Intel Xeon).", "a search for resting places and paths, by the learned potential PET-MAD-S 1.6 (97 atoms): 1,081 s on 8 vCPUs (AMD EPYC).", "r²SCAN+rVV10 climbing elastic band in our DFT code, with a search for lower electronic states at its top (97 atoms): 883 s on 16 vCPUs (AMD EPYC).", "single points in our DFT code, with searches for lower electronic states, by r²SCAN+rVV10, rev-vdW-DF2, RPBE, 5 runs (1 to 97 atoms): 107 to 608 s each on 16 vCPUs (AMD EPYC).", "HSE06+rVV10 single point in our DFT code, started from r²SCAN+rVV10's, with searches for lower electronic states, 4 runs (1 to 97 atoms): 25 to 40 s each on one H200.", "single points in our DFT code, with searches for lower electronic states, by r²SCAN+rVV10 (96 atoms): 168 s on 16 vCPUs (AMD EPYC).", "r²SCAN+rVV10 relaxation of the solid metal in our DFT code (1 atoms): 8 s on 8 vCPUs (AMD EPYC)."]}